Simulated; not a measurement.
{"formula": "B18H16S2", "space_group": "P2_1/c", "property": "spin–orbit splittings at the band edges", "method": {"name": "r²SCAN with spin–orbit coupling", "program": "dft", "known_error": "In our tests on 11 semiconductors with no atom heavier than tellurium, r²SCAN's split-off energies were typically 5% under the measured ones (in Carrier and Wei, arXiv:cond-mat/0403409), while its gaps are usually too narrow, and its spin splittings have had only one test against measurement (Sakano et al., arXiv:1205.3005)."}, "notes": ["The bands, and so the gap, were made self-consistent with spin–orbit coupling, with no atom moved.", "The crystal has an inversion, which with time reversal keeps every level twofold, so no band's spins are split.", "Coordinates of k are in the reciprocal axes of the conventional cell.", "The remaining notes are on the crystal's structure and ground state.", "In a crystal of molecules, the gap in r²SCAN+rVV10 was typically 35 to 45% narrower than by G₀W₀ in our tests."], "values": {"r²SCAN_gap_without_the_coupling_eV": 4.31, "r²SCAN_gap_with_the_coupling_eV": 4.31, "valence_top_at": "Γ", "conduction_bottom_at": "near k = (0.46, 0.33, −0.29)", "valence_spin_splitting_meV": 0, "valence_spin_splitting_coefficient_α_eV_Å": 0, "conduction_spin_splitting_meV": 0, "conduction_spin_splitting_coefficient_α_eV_Å": 0}, "structure": {"cell": {"a": 6.294, "b": 9.626, "c": 13.175, "beta": 113.15}, "sites": [["B", "4e", 0.0517, 0.241, 0.4661], ["B", "4e", 0.0666, 0.5755, 0.5259], ["B", "4e", 0.0701, 0.6491, 0.6505], ["B", "4e", 0.1739, 0.6714, 0.1518], ["B", "4e", 0.2203, 0.6586, 0.0274], ["B", "4e", 0.3388, 0.6606, 0.5198], ["B", "4e", 0.3364, 0.5822, 0.6409], ["B", "4e", 0.3396, 0.7015, 0.7371], ["B", "4e", 0.4402, 0.7381, 0.1423], ["H", "4e", 0.0577, 0.0993, 0.8126], ["H", "4e", 0.1341, 0.5671, 0.1895], ["H", "4e", 0.2441, 0.2004, 0.4997], ["H", "4e", 0.2447, 0.5527, 0.9878], ["H", "4e", 0.3709, 0.1902, 0.3283], ["H", "4e", 0.436, 0.0247, 0.1697], ["H", "4e", 0.4567, 0.6222, 0.4744], ["H", "4e", 0.4309, 0.6964, 0.8344], ["S", "4e", 0.0382, 0.7873, 0.9146]], "relaxed_in": "r²SCAN+rVV10", "starting_structure": "a measured one from the Crystallography Open Database"}, "ground_state": {"method": "r²SCAN+rVV10", "program": "dft", "energy_above_hull_meV_per_atom": 75, "magnetic_order": "none"}, "notes_on_the_results": {"notes": ["Without the coupling, neither edge is a threefold level that lies clear of the other bands, so no split-off energy is given.", "The remaining notes are on the crystal's structure and ground state.", "Its volume ends 6% smaller than in the measured structure from which it began. The calculation leaves out thermal and zero-point expansion."]}, "run_times": {"this_property": ["r²SCAN single point, 2 runs (72 atoms): 9 s (16 k-points) and 13 s (60 k-points) on 16 vCPUs (AMD EPYC).", "r²SCAN single point with band energies, 3 runs (72 atoms, 16 k-points): from 10 s (bands at 15 k-points) to 28 s (bands at 58 k-points) on 16 vCPUs (AMD EPYC), summing to 64 s.", "r²SCAN+SOC single point with band energies (72 atoms, 16 k-points, with a search for the band edges over many further k-points): 26 s on 16 vCPUs (AMD EPYC).", "Together these used 30 vCPU-minutes."]}}